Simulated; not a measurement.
{"formula": "Ba9As4S15", "space_group": "R3m", "property": "relaxed structure and formation energy", "method": {"name": "r²SCAN+rVV10", "program": "dft", "known_error": "On compounds with a large volume per atom in our tests, it missed measured formation enthalpies by 0.06 eV per atom and volumes by 1.7% on average. Its competing phases and elements may have used any of our builds. Put on one zero, their energies agreed within 0.13 meV per atom in nine of ten, but about one magnetic run in fifty ended in another state."}, "notes": ["A learned potential took the relaxation's first steps, and DFT finished it. No distortion of lower symmetry was looked for, except any that an order of spins or orbitals brings, so the crystal may be unstable against one.", "The hull is built from a list of measured and predicted phases of these elements, in the same method. Most of those were relaxed by a learned potential and then loosely by DFT, which in a few left the potential's cell as it was.", "A label such as Ba1 counts that element's sites, in the structure's order.", "The formation energy is relative to bcc Ba, grey As and orthorhombic S₈.", "Our list of phases has no other structure of this formula, so none was compared.", "The gap in r²SCAN+rVV10 is typically 20 to 30% too narrow, by our tests."], "values": {"formation_energy_eV_per_atom": -1.708, "energy_above_hull_meV_per_atom": 7, "cohesive_energy_eV_per_atom": 4.51, "band_gap_eV": 2.14, "gap_is_direct": false, "least_direct_gap_eV": 2.29, "density_g_per_cm3": 4.05, "volume_Å3_per_atom": 29.53, "magnetic_order": "none", "dimensions_of_bonding": 3, "is_polar": true, "nearest_neighbours_Å": {"As–S": 2.27, "Ba–S": 3.07}, "neighbours": {"Ba1": "7 S at 3.13 to 3.34 Å", "Ba2": "7 S at 3.07 to 3.35 Å", "As1 and As2": "3 S at 2.27 to 2.29 Å [AsS₃ trigonal pyramid]", "S1": "5 Ba (2 at 3.07, 1 at 3.13 and 2 at 3.14 Å)", "S2, S3 and S4": "1 As at 2.27 to 2.29 Å and 4 Ba at 3.18 to 3.35 Å"}, "lowest_mixture_of_other_formulas": [{"formula": "Ba2As2S5", "space_group": "Pca2_1", "share_of_atoms": 0.643, "formation_energy_eV_per_atom": -1.307, "structure_is_from": "the Materials Project"}, {"formula": "BaS", "space_group": "Fm-3m", "share_of_atoms": 0.357, "formation_energy_eV_per_atom": -2.448, "structure_is_from": "the Materials Project"}], "energy_above_that_mixture_meV_per_atom": 7}, "structure": {"cell": {"a": 18.837, "c": 8.073}, "sites": [["Ba", "9b", 0.0854, 0.9146, 0], ["Ba", "18c", 0.1063, 0.4251, 0.1574], ["As", "3a", 0, 0, 0.5994], ["As", "9b", 0.1937, 0.8063, 0.7281], ["S", "9b", 0.1468, 0.8532, 0.2972], ["S", "9b", 0.2514, 0.7486, 0.8905], ["S", "9b", 0.2711, 0.7289, 0.3926], ["S", "18c", 0.02, 0.4188, 0.5018]], "relaxed_in": "r²SCAN+rVV10", "before_relaxation": {"source": "a guess, made by putting other elements into another crystal's structure, and relaxing or resizing it with learned potentials", "space_group": "R3m", "cell": {"a": 18.965, "c": 8.144}, "sites": [["Ba", "9b", 0.0857, 0.9143, 0], ["Ba", "18c", 0.1057, 0.4252, 0.1577], ["As", "3a", 0, 0, 0.5946], ["As", "9b", 0.1935, 0.8065, 0.73], ["S", "9b", 0.1471, 0.8529, 0.2939], ["S", "9b", 0.2512, 0.7488, 0.8874], ["S", "9b", 0.2716, 0.7284, 0.3869], ["S", "18c", 0.0191, 0.4183, 0.5015]]}}, "notes_on_the_results": {"notes": ["Through its 7 S, Ba1 shares edges with 8 Ba and 2 As, and corners with 6 Ba and 2 As. Through its 7 S, Ba2 shares faces with 3 Ba, edges with 3 Ba and 1 As, and corners with 8 Ba and 3 As. Through its 3 S, each As shares edges with 3 Ba, and corners with 6 Ba.", "The relaxed crystal is itself among the listed phases, one built by analogy with a form of Pb₉As₄S₁₅.", "No moments survive from a start with parallel spins.", "The band gap is indirect, from a point near k = (0, 0.04, 0.21) to a point near k = (0.11, 0.89, 0.08). The least direct gap lies at a point near k = (0.16, 0.76, 0.14). Here k is in the reciprocal axes of the conventional cell."]}, "run_times": {"relaxation_and_ground_state": ["The learned potential PET-MAD, first guess at the structure, which DFT may not use (28 atoms): 12 s on 4 vCPUs (Intel Xeon).", "r²SCAN+rVV10 single point, 2 runs (28 atoms): 20 s (54 k-points) and 24 s (3×3×3 k-mesh, spin-polarised) on 16 vCPUs (AMD EPYC).", "r²SCAN+rVV10 relaxation (28 atoms, 3×3×3 k-mesh, 5 steps): 22 s on 16 vCPUs (AMD EPYC).", "r²SCAN+rVV10 single point with band energies, 6 runs (28 atoms, 3×3×3 k-mesh): from 23 s (bands at 14 k-points) to 45 s (bands at 38 k-points) on 16 vCPUs (AMD EPYC), summing to 3.0 min.", "Together these used 67 vCPU-minutes."]}}